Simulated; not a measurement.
{"formula": "Pt2SnS6", "space_group": "C2/m", "property": "point defect", "of": {"defect": "Sm on Pt's site"}, "method": {"name": "HSE06 supercell at one k-point, with the atoms held where r²SCAN+rVV10 left them after a search in PBEsol, and corrected for its size, with the 4f electrons of Sm held in the core, as many as Sm³⁺ has", "program": "VASP 6.6.1, with our DFT code for the band gap and the permittivities, and pydefect 0.10.1 for the correction", "known_error": "This sort of defect wasn't checked systematically, but donors' levels deeper than 0.1 eV were 0.3 eV from measured ones on average, and anion vacancies' 0.5 eV; any level at which the 4f shell of Sm gains or loses an electron is missing, and so is any charge that needs one; it binds localised holes less deeply than our study in r²SCAN, by up to 2 eV in the widest gaps."}, "notes": ["Charges from +1 to −1 were calculated, in a supercell of 54 atoms whose images lie 10.7 Å apart. There, at one mean-value k-point, away from Γ, VASP relaxed nine defect structures with PBEsol, and then, with r²SCAN+rVV10, the best at each charge that the defect held. A relaxation stops, often at its first step in the second functional, once it is predicted to gain under 4 meV more in the first or 8 meV in the second, and that gain is counted. One that runs out of steps may have up to 50 meV left. The size correction (after Kumagai and Oba) uses a static permittivity of 6.4 to 16.0 by axis.", "The 4f electrons of Sm are held in the core, so any band edge, level or trapping that they would bring is left out.", "Each charge's spin was chosen at a k-point that splits degenerate levels, and in PBEsol unless another came close there, so a higher one may be the true one. Only the nearest neighbours are listed, so longer bonds may be left out.", "The remaining notes are on the crystal's structure and ground state.", "The gap in r²SCAN+rVV10 is typically 20 to 30% too narrow, by our tests."], "caution": "Some of these results are doubtful; see the notes after them.", "structure": {"cell": {"a": 11.417, "b": 3.579, "c": 9.937, "beta": 113.78}, "sites": [["Pt", "4i", 0.3312, 0, 0.6641], ["Sn", "2a", 0, 0, 0], ["S", "4i", 0.0165, 0, 0.2647], ["S", "4i", 0.3206, 0, 0.42], ["S", "4i", 0.3257, 0, 0.9016]], "relaxed_in": "r²SCAN+rVV10", "starting_structure": "a calculated one from the Alexandria database"}, "values": {"host_band_gap_eV": 1.93, "stable_charges": null, "transition_levels": [{"charges": "+1/0", "above_valence_band_eV": null, "below_conduction_band_eV": null}, {"charges": "0/-1", "above_valence_band_eV": null, "below_conduction_band_eV": null}]}, "ground_state": {"method": "r²SCAN+rVV10", "program": "our DFT code", "energy_above_hull_meV_per_atom": 0, "magnetic_order": "none"}, "notes_on_the_results": {"notes": ["VASP then ran HSE06 on four of the defect's structures and on the perfect cell, with the atoms held. Those are the states that were stable in r²SCAN or might become so, and the hybrid hasn't tested any other charge. The valence-band top is the perfect cell's highest level, moved by r²SCAN's step from its k-point to the true top, and the gap of 1.9 eV is HSE06's by our DFT code. These values leave out spin–orbit coupling, which widens the ground state's gap by 0.02 eV.", "As the Fermi level rises through the gap, the defect's charge seems to go from +1 to 0, then −1. (+1/0) isn't settled: at a charge of 0, the study in r²SCAN, with self-interaction taken out, traps its hole, and the hybrid binds it less than that study does, and by under 0.6 eV if at all, on a structure from that study. The charge of +1 may not be stable at all, since the state at a charge of 0 may lie lower. (0/−1) isn't settled: at a charge of 0, the study in r²SCAN, with self-interaction taken out, traps its hole, and the hybrid binds it less than that study does, and by under 0.6 eV if at all, on a structure from that study.", "Counting from the valence-band top, the study from r²SCAN+rVV10's energies, in the same gap, has (0/−1) at 0.50 eV. That study's energy at a charge of 0 isn't plain r²SCAN's, whose self-interaction tends to spread a carrier. The trapped hole's energy is taken from its orbital, as calculated in the same structure without that carrier.", "At a charge of −1, it has 6 S at 2.64 to 2.82 Å, where Pt had 6 S at 2.39 Å. At a charge of +1, with two unpaired electrons and 40% of the atoms' spin on four S, it has 6 S at 2.71 to 2.76 Å, where Pt had 6 S at 2.39 Å.", "At a charge of +1 a carrier has a wide orbital, which in so small a cell gains up to 0.12 eV too much by exchange with itself, so it may be bound that much less. With self-interaction taken out, the study in r²SCAN traps a hole 0.50 eV from the valence-band top, at a charge of 0. Methods can differ by half an eV or more on such a carrier, even on one structure.", "These further numbers aren't settled. A state at a charge of 0 isn't counted, since a carrier is bound less than in r²SCAN with its self-interaction taken out. If it is counted, then by HSE06's own states, at +1, 0 and −1, (+1/0) lies 0.07 eV above the valence-band top, and (0/−1) lies 0.29 eV above the valence-band top. The energy of so spread a hole depends on the cell. At its one k-point, the perfect crystal's highest filled level lies 0.09 eV below the valence-band top, and the hole gains up to 0.12 eV by exchange with itself. At a charge of 0 another structure lies 0.05 eV lower, but there a carrier has a wide orbital, which in so small a cell gains too much by exchange with itself.", "No starting structure put a second hole into the first one's distortion, so a state with two may lie lower than any here, which would deepen its level or add one."]}, "run_times": {"this_property": ["Our DFT code, r²SCAN single point, 2 runs (9 atoms): 9 s (54 k-points) and 17 s (240 k-points) on 4 vCPUs (AMD EPYC).", "Our DFT code, r²SCAN single point with band energies, 4 runs (9 atoms, 54 k-points): from 10 s (bands at 15 k-points) to 17 s (bands at 103 k-points) on 4 vCPUs (AMD EPYC), summing to 50 s.", "Our DFT code, HSE06 single point with band energies (9 atoms, 120 k-points, bands at 8 k-points): 2.9 min on 16 vCPUs (Intel Xeon).", "Our DFT code, r²SCAN single point with band energies (9 atoms, 135 k-points, bands at 4 k-points): 14 s on 4 vCPUs (Intel Xeon).", "Our DFT code, r²SCAN DFPT Γ-point phonons, permittivity and Born charges with their ground state (9 atoms, 120 k-points, further k-points of its own for the field's response): 1.8 min on 16 vCPUs (Intel Xeon).", "pydefect, finite-size charge corrections, 17 runs: 2 to 6 s each on 4 vCPUs (Intel Xeon), summing to 46 s.", "Its runs, timed or not, include those on the perfect crystal, and the semilocal search for the defect's structures."]}}